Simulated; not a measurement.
{"material": "amorphous SiO₂/largely crystalline HfO₂ with an oxide layer of 50% Na and 50% Nb", "family": "dipole layers between amorphous silica and largely crystalline hafnia", "design": {"dopant": "Na", "codopant": "Nb", "share": 50}, "added_cations_1e14_per_cm2": {"Na": 3.63, "Nb": 3.63}, "method": "Learned potentials made this structure. NEP89 quenched the two films, and PET-MAD relaxed them, and then, with every mass set to 25 u, melted the middle of the stack at 5000 K, held it at 3200 K for 4.5 ps, cooled it to 1400 K in 9 ps and then to 100 K, and relaxed it. r²SCAN at 500 eV (PAW, Γ point, dipole correction) then relaxed it for up to 12 steps, towards 0.12 eV/Å. Atoms tagged 0 stayed where the potentials put them, and those tagged 2 moved as one body. The undoped stacks' and crystalline oxides' values were calculated beforehand in the DFT code, with the same PAW files. A threshold shift is the vacuum step of a blank, which is the same stack with a layer of HfO₂, less this stack's.", "check_against_measurements": "This method missed its check: for six elements, differences between mean shifts were 0.32 V off, where 0.25 was allowed and predicting no change gives 0.44. That supports a large change's direction, and not its size. The other quantities are unchecked. No measured shift was compared for Na. No measured shift was compared for Nb.", "limits": "There is no silicon channel, gate metal or fixed charge, and the layer was put at the interface by hand. The potentials have no explicit long-range electrostatics. PET-MAD's energies favour large dipoles more than r²SCAN's do, so it probably exaggerates differences between layers. The slab's free faces can set its gap. The melt's height is fixed by an assumed volume for each oxide, which the added thickness mostly repeats.", "note": "This is one small glass. Its step scatters from glass to glass by 0.6 to 1.2 V, depending on the layer, so only the mean of many is a prediction. A state's shares are as the DFT code divides it among the atoms, and another division would give other shares.", "zero_of_the_shifts": "The blank only adds HfO₂ to HfO₂, which should shift nothing, yet its vacuum step lies 0.26 ± 0.05 V from that of the stack with no layer, for an unknown cause. So the zero of these shifts is unsure by about that much, and those from the blank were mostly more negative than the measured ones.", "threshold_shift_of_all_cells_V": {"mean": -1.181, "standard_error": 0.086, "cells": 126, "mean_from_the_stack_with_no_layer": -0.92}, "r2SCAN": {"vacuum_step_hafnia_less_silica_eV": -0.528, "slab_gap_eV": 3.213, "highest_filled_state_shares": {"Si": 0.0, "O": 0.94, "Hf": 0.04, "Nb": 0.0, "Na": 0.02}, "lowest_empty_state_shares": {"Si": 0.01, "O": 0.34, "Hf": 0.04, "Nb": 0.61, "Na": 0.0}, "threshold_shift_V": -1.494, "largest_force_left_eV_per_angstrom": 0.069, "dopants": {"Na": {"effective_coordination_number": 4.14, "oxygen_bond_angstrom": 2.341, "share_of_its_oxygens_on_Si": 0.13, "share_of_its_oxygens_on_Hf": 0.8}, "Nb": {"effective_coordination_number": 4.87, "oxygen_bond_angstrom": 1.92, "share_of_its_oxygens_on_Si": 0.17, "share_of_its_oxygens_on_Hf": 0.61}}, "Si_O_Si_bridges": 46, "oxygens_on_one_Si": 4, "O_O_bonds": 0}, "structure_from_the_learned_potentials": {"cell_angstrom": [10.5, 10.5, 29.0], "elements": "Si O O Si O O Si O O O O O O O O O O O Si Si O Si O O O O Si Si O O Si O O Si Si O Si O Si Si O O O O Si Si O O O O O O O Si Si O O O Si Si Si O O Si O O O Si O O O Si O Hf Hf O Hf O O O Hf O O Hf O O O O O O Hf Hf Hf O O O O Hf O Hf Hf O O Hf Hf O O Hf O Hf Hf O Hf O Hf O Hf O O O O O Hf O O Hf O O O Hf O O O O O O O O O O O Hf O Hf Nb O O O Na Na O Na Nb O O O O Nb Na O O Nb O O", "tags": "11011001011100100110111101100100010001010000011110010010001101101000101011122212211221222112121122221112122112222112111122112212112121122122111211111111111111111111", "positions_angstrom": [[3.998, 9.907, 11.489], [3.518, 6.857, 9.693], [6.627, 9.704, 5.435], [9.307, 1.973, 11.859], [6.415, 7.865, 14.431], [6.718, 4.893, 7.629], [4.509, 2.993, 8.342], [5.889, 2.917, 9.201], [7.6, 8.615, 7.727], [0.01, 0.913, 12.205], [5.168, 5.935, 11.475], [6.87, 10.055, 9.901], [5.556, 5.339, 5.292], [1.045, 4.351, 5.952], [3.98, 9.799, 9.888], [8.348, 3.036, 8.292], [1.243, 9.675, 5.566], [7.336, 4.857, 10.204], [1.014, 6.133, 11.323], [0.204, 8.68, 6.342], [4.156, 8.345, 11.92], [6.834, 0.036, 11.454], [9.158, 3.321, 16.204], [0.754, 7.349, 10.247], [4.457, 6.346, 7.411], [7.838, 1.286, 11.677], [3.844, 6.878, 11.269], [7.862, 9.688, 6.512], [9.864, 2.401, 6.255], [0.978, 4.719, 10.483], [4.021, 10.445, 8.452], [7.293, 3.114, 5.844], [2.915, 6.08, 5.318], [0.724, 3.212, 9.921], [3.371, 5.82, 8.474], [4.822, 3.277, 6.762], [7.117, 3.914, 8.873], [9.069, 8.668, 9.918], [1.555, 5.878, 6.208], [6.708, 6.186, 10.923], [3.652, 4.265, 8.891], [3.831, 10.454, 5.331], [1.917, 5.953, 7.789], [3.85, 1.557, 8.541], [6.113, 4.17, 6.29], [1.307, 0.633, 11.249], [6.723, 7.405, 9.863], [9.628, 7.54, 16.269], [5.276, 0.35, 11.897], [1.891, 1.73, 6.184], [5.171, 9.845, 7.47], [1.706, 2.063, 10.564], [8.015, 0.734, 7.0], [0.844, 2.901, 6.689], [7.523, 7.985, 13.254], [9.223, 9.119, 5.834], [2.683, 10.059, 7.616], [0.941, 3.118, 8.302], [0.15, 8.694, 9.554], [7.562, 8.686, 9.333], [2.395, 0.167, 6.129], [2.527, 6.272, 11.971], [7.237, 9.296, 12.366], [8.362, 2.306, 6.821], [0.864, 9.998, 10.196], [4.749, 7.971, 5.412], [0.517, 7.113, 5.951], [4.431, 6.442, 5.797], [7.449, 6.642, 12.284], [0.293, 8.938, 7.949], [9.753, 2.764, 10.51], [5.069, 9.499, 5.871], [2.292, 7.239, 19.88], [6.138, 1.862, 19.46], [1.074, 8.973, 19.606], [3.69, 9.062, 21.889], [4.807, 7.314, 22.178], [6.172, 0.311, 23.65], [2.368, 5.709, 17.596], [3.688, 5.567, 21.889], [4.805, 0.313, 22.175], [3.508, 4.932, 14.972], [10.453, 2.151, 18.178], [7.47, 9.056, 23.278], [3.69, 2.065, 21.887], [7.549, 0.025, 19.198], [8.94, 5.56, 21.89], [6.216, 2.057, 21.692], [8.615, 0.307, 23.7], [2.5, 2.14, 17.736], [8.887, 7.214, 18.268], [2.222, 9.061, 23.282], [1.147, 5.515, 19.586], [3.366, 3.815, 23.702], [10.282, 5.625, 18.043], [5.479, 3.766, 19.949], [8.614, 3.805, 23.699], [4.804, 3.816, 22.175], [8.619, 7.309, 23.706], [7.467, 2.056, 23.276], [3.468, 0.405, 17.468], [4.819, 10.347, 15.84], [4.984, 5.824, 18.065], [2.219, 2.063, 23.277], [5.568, 8.598, 16.143], [0.923, 3.813, 23.651], [8.941, 9.056, 21.889], [3.632, 7.27, 18.359], [4.616, 9.072, 18.116], [10.059, 7.308, 22.181], [10.055, 3.808, 22.176], [0.97, 9.052, 21.698], [7.47, 5.557, 23.278], [10.337, 0.368, 20.004], [6.232, 8.992, 19.485], [3.371, 7.315, 23.708], [1.498, 2.065, 19.494], [9.036, 8.161, 13.75], [2.284, 3.889, 19.752], [5.143, 0.229, 20.128], [6.218, 9.055, 21.694], [6.178, 7.309, 23.652], [0.543, 9.186, 16.399], [10.166, 3.943, 20.038], [6.173, 3.811, 23.65], [2.219, 5.564, 23.281], [2.339, 0.123, 19.308], [0.966, 2.057, 21.694], [7.513, 7.38, 19.797], [9.226, 3.895, 18.209], [6.217, 5.558, 21.693], [3.899, 7.433, 16.152], [0.967, 5.557, 21.696], [7.77, 5.302, 18.286], [1.917, 0.083, 16.125], [3.365, 0.314, 23.7], [8.939, 2.056, 21.886], [9.535, 0.255, 16.584], [0.928, 7.308, 23.657], [0.924, 0.313, 23.651], [7.967, 2.326, 18.636], [6.23, 5.67, 19.556], [4.964, 7.345, 20.055], [10.055, 0.307, 22.176], [2.417, 6.082, 15.732], [1.846, 8.464, 17.736], [7.058, 8.341, 17.512], [0.062, 6.215, 12.612], [0.81, 2.097, 16.054], [5.16, 1.774, 14.806], [10.23, 7.274, 20.001], [3.903, 3.832, 18.013], [8.363, 3.809, 14.617], [1.305, 7.776, 14.944], [9.216, 2.977, 13.122], [0.724, 5.275, 15.194], [6.608, 3.472, 14.566], [9.19, 0.626, 18.38], [5.527, 5.559, 14.095], [5.059, 1.699, 17.85], [2.632, 0.091, 12.038], [10.159, 6.756, 14.493], [8.489, 5.642, 14.621], [9.939, 9.12, 18.306]]}, "structure_after_r2SCAN": {"cell_angstrom": [10.5, 10.5, 29.0], "elements": "Si O O Si O O Si O O O O O O O O O O O Si Si O Si O O O O Si Si O O Si O O Si Si O Si O Si Si O O O O Si Si O O O O O O O Si Si O O O Si Si Si O O Si O O O Si O O O Si O Hf Hf O Hf O O O Hf O O Hf O O O O O O Hf Hf Hf O O O O Hf O Hf Hf O O Hf Hf O O Hf O Hf Hf O Hf O Hf O Hf O O O O O Hf O O Hf O O O Hf O O O O O O O O O O O Hf O Hf Nb O O O Na Na O Na Nb O O O O Nb Na O O Nb O O", "tags": "11011001011100100110111101100100010001010000011110010010001101101000101011122212211221222112121122221112122112222112111122112212112121122122111211111111111111111111", "positions_angstrom": [[4.086, 9.835, 11.499], [3.574, 6.837, 9.695], [6.627, 9.704, 5.435], [9.405, 1.817, 11.843], [6.616, 7.562, 14.396], [6.718, 4.893, 7.629], [4.509, 2.993, 8.342], [5.888, 2.923, 9.194], [7.6, 8.615, 7.727], [0.088, 0.736, 12.167], [5.263, 5.887, 11.47], [6.966, 9.96, 9.966], [5.556, 5.339, 5.292], [1.045, 4.351, 5.952], [4.041, 9.802, 9.89], [8.348, 3.036, 8.292], [1.243, 9.675, 5.566], [7.403, 4.807, 10.2], [1.096, 5.989, 11.283], [0.204, 8.68, 6.342], [4.206, 8.268, 11.905], [6.945, -0.105, 11.532], [9.5, 2.92, 16.179], [0.792, 7.177, 10.18], [4.457, 6.346, 7.411], [7.926, 1.166, 11.726], [3.92, 6.799, 11.269], [7.862, 9.688, 6.512], [9.864, 2.401, 6.255], [1.073, 4.562, 10.49], [4.021, 10.445, 8.452], [7.293, 3.114, 5.844], [2.915, 6.08, 5.318], [0.775, 3.08, 9.918], [3.371, 5.82, 8.474], [4.822, 3.277, 6.762], [7.117, 3.914, 8.873], [9.132, 8.538, 9.901], [1.555, 5.878, 6.208], [6.793, 6.137, 10.915], [3.652, 4.265, 8.891], [3.831, 10.454, 5.331], [1.917, 5.953, 7.789], [3.85, 1.557, 8.541], [6.113, 4.17, 6.29], [1.397, 0.485, 11.231], [6.765, 7.334, 9.832], [9.884, 7.097, 16.287], [5.392, 0.196, 11.949], [1.891, 1.73, 6.184], [5.171, 9.845, 7.47], [1.754, 1.899, 10.495], [8.015, 0.734, 7.0], [0.844, 2.901, 6.689], [7.733, 7.816, 13.258], [9.223, 9.119, 5.834], [2.683, 10.059, 7.616], [0.941, 3.118, 8.302], [0.211, 8.563, 9.544], [7.62, 8.613, 9.335], [2.395, 0.167, 6.129], [2.603, 6.16, 11.932], [7.427, 9.185, 12.454], [8.362, 2.306, 6.821], [0.993, 9.802, 10.219], [4.749, 7.971, 5.412], [0.517, 7.113, 5.951], [4.431, 6.442, 5.797], [7.654, 6.554, 12.202], [0.293, 8.938, 7.949], [9.809, 2.606, 10.48], [5.069, 9.499, 5.871], [2.586, 6.712, 19.845], [6.437, 1.348, 19.455], [1.378, 8.454, 19.594], [3.983, 8.536, 21.867], [5.101, 6.787, 22.156], [6.466, -0.216, 23.628], [2.633, 5.202, 17.526], [3.982, 5.041, 21.867], [5.098, -0.214, 22.153], [3.654, 4.549, 14.821], [10.733, 1.63, 18.138], [7.764, 8.53, 23.256], [3.983, 1.538, 21.865], [7.824, -0.471, 19.218], [9.234, 5.033, 21.868], [6.51, 1.53, 21.67], [8.908, -0.22, 23.678], [2.794, 1.657, 17.766], [9.179, 6.703, 18.279], [2.516, 8.534, 23.26], [1.438, 5.002, 19.571], [3.659, 3.288, 23.68], [10.569, 5.114, 18.029], [5.778, 3.252, 19.927], [8.908, 3.278, 23.677], [5.098, 3.289, 22.153], [8.913, 6.782, 23.684], [7.761, 1.529, 23.254], [3.72, -0.081, 17.493], [5.052, 9.899, 15.876], [5.287, 5.304, 18.012], [2.513, 1.536, 23.256], [5.797, 8.16, 16.145], [1.217, 3.287, 23.629], [9.235, 8.53, 21.867], [3.917, 6.734, 18.313], [4.855, 8.557, 18.11], [10.352, 6.782, 22.159], [10.348, 3.281, 22.154], [1.264, 8.525, 21.676], [7.763, 5.031, 23.256], [10.604, -0.132, 19.994], [6.498, 8.481, 19.458], [3.665, 6.789, 23.686], [1.748, 1.581, 19.497], [9.226, 7.949, 13.826], [2.58, 3.393, 19.746], [5.411, -0.282, 20.088], [6.512, 8.528, 21.672], [6.471, 6.782, 23.63], [0.817, 8.74, 16.407], [10.482, 3.384, 20.009], [6.467, 3.285, 23.628], [2.513, 5.037, 23.259], [2.593, -0.374, 19.317], [1.26, 1.53, 21.672], [7.798, 6.875, 19.773], [9.516, 3.38, 18.192], [6.511, 5.032, 21.671], [4.167, 6.939, 16.096], [1.261, 5.03, 21.674], [8.067, 4.79, 18.287], [2.166, -0.36, 16.163], [3.659, -0.212, 23.678], [9.232, 1.529, 21.864], [9.753, -0.257, 16.582], [1.222, 6.781, 23.635], [1.217, -0.214, 23.629], [8.238, 1.82, 18.576], [6.514, 5.156, 19.528], [5.247, 6.816, 20.019], [10.349, -0.219, 22.154], [2.612, 5.661, 15.674], [2.132, 7.959, 17.705], [7.301, 7.876, 17.505], [0.136, 6.024, 12.558], [1.134, 1.661, 16.028], [5.879, 1.415, 15.577], [10.52, 6.756, 19.984], [4.179, 3.34, 18.042], [8.631, 3.538, 14.673], [1.524, 7.409, 14.904], [9.398, 2.832, 13.089], [0.895, 4.931, 15.081], [6.896, 3.163, 14.721], [9.462, 0.112, 18.383], [5.754, 5.217, 14.26], [5.369, 1.218, 17.83], [2.722, 0.018, 12.052], [10.338, 6.457, 14.467], [8.654, 5.374, 14.623], [10.241, 8.628, 18.317]]}, "run_times": ["melt and quench of 2 cells with the learned potential PET-MAD, 64 runs (164 atoms): 2,143 to 8,063 s each on 4 vCPUs (AMD EPYC, Intel Xeon).", "r²SCAN relaxation, 127 runs (164 atoms): 98 to 1,112 s each on 16 vCPUs (AMD EPYC, Intel Xeon).", "HSE06 single point, 3 runs (164 atoms): 463 to 929 s each on 16 vCPUs (AMD EPYC, Intel Xeon)."]}